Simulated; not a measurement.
{"series": "As on the Ga site of In₀.₅Ga₀.₅As in a stack of Al₂O₃ on cation-terminated In₀.₅Ga₀.₅As(001), by its depth at interface 1, the upper cation-terminated (001) face of In₀.₅Ga₀.₅As under Al₂O₃", "what_changes": "its depth, and with it the local bonds and strain, and the potential of any built-in field, which in a glass is an accident of this small cell", "about": "These values are gathered from the members' own records, and the series may have further members that aren't given here. A pair of members is compared in the methods that have both. The methods disagree on it if two put it in opposite orders, each by more than any stated margin, and it's otherwise too close to tell if one is within that margin. Signs are counted likewise. A percentage is null where the mean size is within the margin. Agreement between methods doesn't show that they're right.", "quantities": [{"quantity": "the level +2/+1, in eV over the valence edge of In₀.₅Ga₀.₅As", "methods_and_checks": ["Plane-wave PAW DFT, with waves that fade out about a cutoff of 510 eV and end at 561, the one k-point (¼, ¼, ¼) and 0.01 eV of Gaussian smearing. The meta-GGA r²SCAN and the screened hybrid HSE06 each relaxed all the atoms, at a fixed lattice. Each cell is a periodic stack of 200 to 350 atoms or so, and a charge's images are corrected for in a model of layered dielectrics. Each charge has the lowest form that a search found near that site with the charge kept at the defect. Where a level lies outside the stack's gap, one of its charges is only metastable, and may lie several eV over a form that gives its carrier to the bands. A layer's band edges are calculated apart, in the same functional on a k-mesh, and lined up by the potential at its inner atoms. They are the bulk material's, and lack a thin layer's confinement, though a monolayer's are those of the lone sheet. A crystal's have r²SCAN's shift from spin–orbit coupling, which nothing else has, and a glass's lie in the tails of its bands. Against 10 measured levels of dangling bonds at Si and SiC under SiO₂, HSE06 was 0.58 eV off on average (28% of the gap). That failed our check, as it did no better between like cases than predicting no change. On Si its +1/0 levels were on average 0.31 eV too low (28%), and its 0/−1 levels 0.13 eV too high (12%). On SiC those of a C adatom over a second-layer C, which may not be the measured centre, were 2.01 eV too high (62%). Against 46 measured levels of main-group defects in bulk crystals, placed in the middle of such stacks' channels, HSE06 gave a value for 43, and was 0.13 eV off on average (7% of the gap). That missed our marks, but beat predicting no change between like cases. Against 24 measured levels of transition metals placed likewise, HSE06 was 0.18 eV off on average (13% of the gap). That passed our check. Against 9 measured levels in insulators, which are less surely assigned, HSE06 gave a value for 7, and was 0.54 eV off on average (8% of the insulator's calculated gap), mostly too low. That missed our marks, but beat predicting no change between like cases. Against 36 measured valence offsets at insulators, HSE06 was 0.73 eV off on average (36% of their size), mostly too low. That missed our marks, but beat predicting no change between like cases. HSE06's isotropic hyperfine couplings were a median of 22% from 9 measured ones. That missed our marks, but beat predicting no change between like cases. On Al₂O₃ on cation-terminated In₀.₅Ga₀.₅As(001): The disorder of so small a cell leaves a built-in field of about 0.5 V/nm in the film, in HSE06, which shifts its levels with depth."], "members": [{"member": "9.3 Å into the In₀.₅Ga₀.₅As from interface 2, the lower cation-terminated (001) face of In₀.₅Ga₀.₅As under Al₂O₃ (at Ga54, which was bonded to four As)", "HSE06": 0.14, "HISS": 0.28, "TASK": 0.07, "r²SCAN": -0.11}, {"member": "3.1 Å into the In₀.₅Ga₀.₅As from interface 1, the upper cation-terminated (001) face of In₀.₅Ga₀.₅As under Al₂O₃ (at Ga86, which was bonded to four As)", "note": "In charge 0 the atoms ended in different forms in HSE06 and r²SCAN, so part of their difference is one of structure. In HSE06's charge 0 one of the stack's own H atoms has left its bond (Ga102–H114), which makes another defect. Its energy and levels include that reaction.", "HSE06": 0.23, "HISS": 0.39, "TASK": 0.14, "r²SCAN": -0.02}, {"member": "0.6 Å into the In₀.₅Ga₀.₅As from interface 1, the upper cation-terminated (001) face of In₀.₅Ga₀.₅As under Al₂O₃ (at Ga104, which was bonded to two As and two O)", "note": "In HSE06 these two charges are never the lowest together. A cell of twice the area moves HSE06's energy of charge +1 by +0.19 eV and 0 by +0.18 eV, so the values aren't converged to better than that. In a cell of twice the area, charge 0 relaxed to other bonds, which is part of its change there.", "HSE06": 0.51, "HISS": 0.72, "TASK": 0.34, "r²SCAN": 0.21}], "agreement": {"margin": 0.05, "HISS against HSE06": {"on_each_member's_sign": {"agree": 3, "disagree": 0}, "on_each_pair's_order": {"agree": 3, "disagree": 0}, "mean_difference": 0.17, "mean_absolute_difference_as_percent_of_the_mean_size": 58.0, "mean_absolute_difference_in_changes_between_members_as_percent_of_their_mean_size": 18.9}, "TASK against HSE06": {"on_each_member's_sign": {"agree": 3, "disagree": 0}, "on_each_pair's_order": {"agree": 3, "disagree": 0}, "mean_difference": -0.11, "mean_absolute_difference_as_percent_of_the_mean_size": 37.5, "mean_absolute_difference_in_changes_between_members_as_percent_of_their_mean_size": 27.0}, "r²SCAN against HSE06": {"on_each_member's_sign": {"agree": 1, "disagree": 1, "too_close_to_tell": 1}, "on_each_pair's_order": {"agree": 3, "disagree": 0}, "mean_difference": -0.267, "mean_absolute_difference_as_percent_of_the_mean_size": 90.9, "mean_absolute_difference_in_changes_between_members_as_percent_of_their_mean_size": 13.5}}}, {"quantity": "the level +1/0, in eV over the valence edge of In₀.₅Ga₀.₅As", "methods_and_checks": ["Plane-wave PAW DFT, with waves that fade out about a cutoff of 510 eV and end at 561, the one k-point (¼, ¼, ¼) and 0.01 eV of Gaussian smearing. The meta-GGA r²SCAN and the screened hybrid HSE06 each relaxed all the atoms, at a fixed lattice. Each cell is a periodic stack of 200 to 350 atoms or so, and a charge's images are corrected for in a model of layered dielectrics. Each charge has the lowest form that a search found near that site with the charge kept at the defect. Where a level lies outside the stack's gap, one of its charges is only metastable, and may lie several eV over a form that gives its carrier to the bands. A layer's band edges are calculated apart, in the same functional on a k-mesh, and lined up by the potential at its inner atoms. They are the bulk material's, and lack a thin layer's confinement, though a monolayer's are those of the lone sheet. A crystal's have r²SCAN's shift from spin–orbit coupling, which nothing else has, and a glass's lie in the tails of its bands. Against 10 measured levels of dangling bonds at Si and SiC under SiO₂, HSE06 was 0.58 eV off on average (28% of the gap). That failed our check, as it did no better between like cases than predicting no change. On Si its +1/0 levels were on average 0.31 eV too low (28%), and its 0/−1 levels 0.13 eV too high (12%). On SiC those of a C adatom over a second-layer C, which may not be the measured centre, were 2.01 eV too high (62%). Against 46 measured levels of main-group defects in bulk crystals, placed in the middle of such stacks' channels, HSE06 gave a value for 43, and was 0.13 eV off on average (7% of the gap). That missed our marks, but beat predicting no change between like cases. Against 24 measured levels of transition metals placed likewise, HSE06 was 0.18 eV off on average (13% of the gap). That passed our check. Against 9 measured levels in insulators, which are less surely assigned, HSE06 gave a value for 7, and was 0.54 eV off on average (8% of the insulator's calculated gap), mostly too low. That missed our marks, but beat predicting no change between like cases. Against 36 measured valence offsets at insulators, HSE06 was 0.73 eV off on average (36% of their size), mostly too low. That missed our marks, but beat predicting no change between like cases. HSE06's isotropic hyperfine couplings were a median of 22% from 9 measured ones. That missed our marks, but beat predicting no change between like cases. On Al₂O₃ on cation-terminated In₀.₅Ga₀.₅As(001): The disorder of so small a cell leaves a built-in field of about 0.5 V/nm in the film, in HSE06, which shifts its levels with depth."], "members": [{"member": "9.3 Å into the In₀.₅Ga₀.₅As from interface 2, the lower cation-terminated (001) face of In₀.₅Ga₀.₅As under Al₂O₃ (at Ga54, which was bonded to four As)", "HSE06": 0.45, "HISS": 0.62, "TASK": 0.42, "r²SCAN": 0.22}, {"member": "6.5 Å into the In₀.₅Ga₀.₅As from interface 1, the upper cation-terminated (001) face of In₀.₅Ga₀.₅As under Al₂O₃ (at Ga72, which was bonded to four As)", "HSE06": 0.4, "HISS": 0.57, "TASK": 0.32, "r²SCAN": 0.17}, {"member": "3.1 Å into the In₀.₅Ga₀.₅As from interface 1, the upper cation-terminated (001) face of In₀.₅Ga₀.₅As under Al₂O₃ (at Ga86, which was bonded to four As)", "note": "In charge 0 the atoms ended in different forms in HSE06 and r²SCAN, so part of their difference is one of structure. In HSE06's charge 0 one of the stack's own H atoms has left its bond (Ga102–H114), which makes another defect. Its energy and levels include that reaction.", "HSE06": 0.43, "HISS": 0.54, "TASK": 0.42, "r²SCAN": 0.26}, {"member": "0.6 Å into the In₀.₅Ga₀.₅As from interface 1, the upper cation-terminated (001) face of In₀.₅Ga₀.₅As under Al₂O₃ (at Ga104, which was bonded to two As and two O)", "note": "In HSE06 these two charges are never the lowest together. A cell of twice the area moves HSE06's energy of charge +1 by +0.19 eV and 0 by +0.18 eV, so the values aren't converged to better than that. In a cell of twice the area, charge 0 relaxed to other bonds, which is part of its change there.", "HSE06": 0.27, "HISS": 0.45, "TASK": -0.37, "r²SCAN": -0.01}], "agreement": {"margin": 0.05, "HISS against HSE06": {"on_each_member's_sign": {"agree": 4, "disagree": 0}, "on_each_pair's_order": {"agree": 3, "disagree": 0, "too_close_to_tell": 3}, "mean_difference": 0.157, "mean_absolute_difference_as_percent_of_the_mean_size": 40.6, "mean_absolute_difference_in_changes_between_members_as_percent_of_their_mean_size": 36.8}, "TASK against HSE06": {"on_each_member's_sign": {"agree": 3, "disagree": 1}, "on_each_pair's_order": {"agree": 3, "disagree": 0, "too_close_to_tell": 3}, "mean_difference": -0.19, "mean_absolute_difference_as_percent_of_the_mean_size": 49.0, "mean_absolute_difference_in_changes_between_members_as_percent_of_their_mean_size": 340.4}, "r²SCAN against HSE06": {"on_each_member's_sign": {"agree": 3, "disagree": 0, "too_close_to_tell": 1}, "on_each_pair's_order": {"agree": 3, "disagree": 0, "too_close_to_tell": 3}, "mean_difference": -0.228, "mean_absolute_difference_as_percent_of_the_mean_size": 58.7, "mean_absolute_difference_in_changes_between_members_as_percent_of_their_mean_size": 57.9}}}, {"quantity": "the formation energy of charge +2, in eV, with atoms exchanged with their elements and the Fermi level at the valence edge of In₀.₅Ga₀.₅As", "methods_and_checks": ["Plane-wave PAW DFT, with waves that fade out about a cutoff of 510 eV and end at 561, the one k-point (¼, ¼, ¼) and 0.01 eV of Gaussian smearing. The meta-GGA r²SCAN and the screened hybrid HSE06 each relaxed all the atoms, at a fixed lattice. Each cell is a periodic stack of 200 to 350 atoms or so, and a charge's images are corrected for in a model of layered dielectrics. Each charge has the lowest form that a search found near that site with the charge kept at the defect. Where a level lies outside the stack's gap, one of its charges is only metastable, and may lie several eV over a form that gives its carrier to the bands. A layer's band edges are calculated apart, in the same functional on a k-mesh, and lined up by the potential at its inner atoms. They are the bulk material's, and lack a thin layer's confinement, though a monolayer's are those of the lone sheet. A crystal's have r²SCAN's shift from spin–orbit coupling, which nothing else has, and a glass's lie in the tails of its bands. Against 10 measured levels of dangling bonds at Si and SiC under SiO₂, HSE06 was 0.58 eV off on average (28% of the gap). That failed our check, as it did no better between like cases than predicting no change. On Si its +1/0 levels were on average 0.31 eV too low (28%), and its 0/−1 levels 0.13 eV too high (12%). On SiC those of a C adatom over a second-layer C, which may not be the measured centre, were 2.01 eV too high (62%). Against 46 measured levels of main-group defects in bulk crystals, placed in the middle of such stacks' channels, HSE06 gave a value for 43, and was 0.13 eV off on average (7% of the gap). That missed our marks, but beat predicting no change between like cases. Against 24 measured levels of transition metals placed likewise, HSE06 was 0.18 eV off on average (13% of the gap). That passed our check. Against 9 measured levels in insulators, which are less surely assigned, HSE06 gave a value for 7, and was 0.54 eV off on average (8% of the insulator's calculated gap), mostly too low. That missed our marks, but beat predicting no change between like cases. Against 36 measured valence offsets at insulators, HSE06 was 0.73 eV off on average (36% of their size), mostly too low. That missed our marks, but beat predicting no change between like cases. HSE06's isotropic hyperfine couplings were a median of 22% from 9 measured ones. That missed our marks, but beat predicting no change between like cases. On Al₂O₃ on cation-terminated In₀.₅Ga₀.₅As(001): The disorder of so small a cell leaves a built-in field of about 0.5 V/nm in the film, in HSE06, which shifts its levels with depth."], "members": [{"member": "9.3 Å into the In₀.₅Ga₀.₅As from interface 2, the lower cation-terminated (001) face of In₀.₅Ga₀.₅As under Al₂O₃ (at Ga54, which was bonded to four As)", "HSE06": 1.69, "HISS": 1.6, "r²SCAN": 2.07}, {"member": "3.1 Å into the In₀.₅Ga₀.₅As from interface 1, the upper cation-terminated (001) face of In₀.₅Ga₀.₅As under Al₂O₃ (at Ga86, which was bonded to four As)", "note": "In charge 0 the atoms ended in different forms in HSE06 and r²SCAN, so part of their difference is one of structure. In HSE06's charge 0 one of the stack's own H atoms has left its bond (Ga102–H114), which makes another defect. Its energy and levels include that reaction.", "HSE06": 1.49, "HISS": 1.39, "r²SCAN": 1.86}, {"member": "0.6 Å into the In₀.₅Ga₀.₅As from interface 1, the upper cation-terminated (001) face of In₀.₅Ga₀.₅As under Al₂O₃ (at Ga104, which was bonded to two As and two O)", "note": "A cell of twice the area moves HSE06's energy of charge +1 by +0.19 eV and 0 by +0.18 eV, so the values aren't converged to better than that. In a cell of twice the area, charge 0 relaxed to other bonds, which is part of its change there.", "HSE06": 1.1, "HISS": 0.87, "r²SCAN": 1.64}], "agreement": {"margin": 0.05, "all methods": {"on_each_member's_sign": {"agree": 3, "disagree": 0}, "on_each_pair's_order": {"agree": 3, "disagree": 0}}, "HISS against HSE06": {"on_each_member's_sign": {"agree": 3, "disagree": 0}, "on_each_pair's_order": {"agree": 3, "disagree": 0}, "mean_difference": -0.14, "mean_absolute_difference_as_percent_of_the_mean_size": 9.8, "mean_absolute_difference_in_changes_between_members_as_percent_of_their_mean_size": 23.7}, "r²SCAN against HSE06": {"on_each_member's_sign": {"agree": 3, "disagree": 0}, "on_each_pair's_order": {"agree": 3, "disagree": 0}, "mean_difference": 0.43, "mean_absolute_difference_as_percent_of_the_mean_size": 30.1, "mean_absolute_difference_in_changes_between_members_as_percent_of_their_mean_size": 28.8}}}, {"quantity": "the formation energy of charge +1, in eV, with atoms exchanged with their elements and the Fermi level at the valence edge of In₀.₅Ga₀.₅As", "methods_and_checks": ["Plane-wave PAW DFT, with waves that fade out about a cutoff of 510 eV and end at 561, the one k-point (¼, ¼, ¼) and 0.01 eV of Gaussian smearing. The meta-GGA r²SCAN and the screened hybrid HSE06 each relaxed all the atoms, at a fixed lattice. Each cell is a periodic stack of 200 to 350 atoms or so, and a charge's images are corrected for in a model of layered dielectrics. Each charge has the lowest form that a search found near that site with the charge kept at the defect. Where a level lies outside the stack's gap, one of its charges is only metastable, and may lie several eV over a form that gives its carrier to the bands. A layer's band edges are calculated apart, in the same functional on a k-mesh, and lined up by the potential at its inner atoms. They are the bulk material's, and lack a thin layer's confinement, though a monolayer's are those of the lone sheet. A crystal's have r²SCAN's shift from spin–orbit coupling, which nothing else has, and a glass's lie in the tails of its bands. Against 10 measured levels of dangling bonds at Si and SiC under SiO₂, HSE06 was 0.58 eV off on average (28% of the gap). That failed our check, as it did no better between like cases than predicting no change. On Si its +1/0 levels were on average 0.31 eV too low (28%), and its 0/−1 levels 0.13 eV too high (12%). On SiC those of a C adatom over a second-layer C, which may not be the measured centre, were 2.01 eV too high (62%). Against 46 measured levels of main-group defects in bulk crystals, placed in the middle of such stacks' channels, HSE06 gave a value for 43, and was 0.13 eV off on average (7% of the gap). That missed our marks, but beat predicting no change between like cases. Against 24 measured levels of transition metals placed likewise, HSE06 was 0.18 eV off on average (13% of the gap). That passed our check. Against 9 measured levels in insulators, which are less surely assigned, HSE06 gave a value for 7, and was 0.54 eV off on average (8% of the insulator's calculated gap), mostly too low. That missed our marks, but beat predicting no change between like cases. Against 36 measured valence offsets at insulators, HSE06 was 0.73 eV off on average (36% of their size), mostly too low. That missed our marks, but beat predicting no change between like cases. HSE06's isotropic hyperfine couplings were a median of 22% from 9 measured ones. That missed our marks, but beat predicting no change between like cases. On Al₂O₃ on cation-terminated In₀.₅Ga₀.₅As(001): The disorder of so small a cell leaves a built-in field of about 0.5 V/nm in the film, in HSE06, which shifts its levels with depth."], "members": [{"member": "9.3 Å into the In₀.₅Ga₀.₅As from interface 2, the lower cation-terminated (001) face of In₀.₅Ga₀.₅As under Al₂O₃ (at Ga54, which was bonded to four As)", "HSE06": 1.83, "HISS": 1.88, "r²SCAN": 1.95}, {"member": "6.5 Å into the In₀.₅Ga₀.₅As from interface 1, the upper cation-terminated (001) face of In₀.₅Ga₀.₅As under Al₂O₃ (at Ga72, which was bonded to four As)", "HSE06": 1.78, "HISS": 1.82, "r²SCAN": 1.9}, {"member": "3.1 Å into the In₀.₅Ga₀.₅As from interface 1, the upper cation-terminated (001) face of In₀.₅Ga₀.₅As under Al₂O₃ (at Ga86, which was bonded to four As)", "note": "In charge 0 the atoms ended in different forms in HSE06 and r²SCAN, so part of their difference is one of structure. In HSE06's charge 0 one of the stack's own H atoms has left its bond (Ga102–H114), which makes another defect. Its energy and levels include that reaction.", "HSE06": 1.72, "HISS": 1.78, "r²SCAN": 1.84}, {"member": "0.6 Å into the In₀.₅Ga₀.₅As from interface 1, the upper cation-terminated (001) face of In₀.₅Ga₀.₅As under Al₂O₃ (at Ga104, which was bonded to two As and two O)", "note": "A cell of twice the area moves HSE06's energy of charge +1 by +0.19 eV and 0 by +0.18 eV, so the values aren't converged to better than that. In a cell of twice the area, charge 0 relaxed to other bonds, which is part of its change there.", "HSE06": 1.61, "HISS": 1.58, "r²SCAN": 1.85}], "agreement": {"margin": 0.05, "all methods": {"on_each_member's_sign": {"agree": 4, "disagree": 0}, "on_each_pair's_order": {"agree": 2, "disagree": 0, "too_close_to_tell": 4}}, "HISS against HSE06": {"on_each_member's_sign": {"agree": 4, "disagree": 0}, "on_each_pair's_order": {"agree": 4, "disagree": 0, "too_close_to_tell": 2}, "mean_difference": 0.03, "mean_absolute_difference_as_percent_of_the_mean_size": 2.6, "mean_absolute_difference_in_changes_between_members_as_percent_of_their_mean_size": 38.9}, "r²SCAN against HSE06": {"on_each_member's_sign": {"agree": 4, "disagree": 0}, "on_each_pair's_order": {"agree": 3, "disagree": 0, "too_close_to_tell": 3}, "mean_difference": 0.15, "mean_absolute_difference_as_percent_of_the_mean_size": 8.6, "mean_absolute_difference_in_changes_between_members_as_percent_of_their_mean_size": 50.0}}}, {"quantity": "the formation energy of charge 0, in eV, with atoms exchanged with their elements", "methods_and_checks": ["Plane-wave PAW DFT, with waves that fade out about a cutoff of 510 eV and end at 561, the one k-point (¼, ¼, ¼) and 0.01 eV of Gaussian smearing. The meta-GGA r²SCAN and the screened hybrid HSE06 each relaxed all the atoms, at a fixed lattice. Each cell is a periodic stack of 200 to 350 atoms or so, and a charge's images are corrected for in a model of layered dielectrics. Each charge has the lowest form that a search found near that site with the charge kept at the defect. Where a level lies outside the stack's gap, one of its charges is only metastable, and may lie several eV over a form that gives its carrier to the bands. A layer's band edges are calculated apart, in the same functional on a k-mesh, and lined up by the potential at its inner atoms. They are the bulk material's, and lack a thin layer's confinement, though a monolayer's are those of the lone sheet. A crystal's have r²SCAN's shift from spin–orbit coupling, which nothing else has, and a glass's lie in the tails of its bands. Against 10 measured levels of dangling bonds at Si and SiC under SiO₂, HSE06 was 0.58 eV off on average (28% of the gap). That failed our check, as it did no better between like cases than predicting no change. On Si its +1/0 levels were on average 0.31 eV too low (28%), and its 0/−1 levels 0.13 eV too high (12%). On SiC those of a C adatom over a second-layer C, which may not be the measured centre, were 2.01 eV too high (62%). Against 46 measured levels of main-group defects in bulk crystals, placed in the middle of such stacks' channels, HSE06 gave a value for 43, and was 0.13 eV off on average (7% of the gap). That missed our marks, but beat predicting no change between like cases. Against 24 measured levels of transition metals placed likewise, HSE06 was 0.18 eV off on average (13% of the gap). That passed our check. Against 9 measured levels in insulators, which are less surely assigned, HSE06 gave a value for 7, and was 0.54 eV off on average (8% of the insulator's calculated gap), mostly too low. That missed our marks, but beat predicting no change between like cases. Against 36 measured valence offsets at insulators, HSE06 was 0.73 eV off on average (36% of their size), mostly too low. That missed our marks, but beat predicting no change between like cases. HSE06's isotropic hyperfine couplings were a median of 22% from 9 measured ones. That missed our marks, but beat predicting no change between like cases. On Al₂O₃ on cation-terminated In₀.₅Ga₀.₅As(001): The disorder of so small a cell leaves a built-in field of about 0.5 V/nm in the film, in HSE06, which shifts its levels with depth."], "members": [{"member": "9.3 Å into the In₀.₅Ga₀.₅As from interface 2, the lower cation-terminated (001) face of In₀.₅Ga₀.₅As under Al₂O₃ (at Ga54, which was bonded to four As)", "HSE06": 2.28, "HISS": 2.5, "r²SCAN": 2.17}, {"member": "6.5 Å into the In₀.₅Ga₀.₅As from interface 1, the upper cation-terminated (001) face of In₀.₅Ga₀.₅As under Al₂O₃ (at Ga72, which was bonded to four As)", "HSE06": 2.17, "HISS": 2.39, "r²SCAN": 2.07}, {"member": "3.1 Å into the In₀.₅Ga₀.₅As from interface 1, the upper cation-terminated (001) face of In₀.₅Ga₀.₅As under Al₂O₃ (at Ga86, which was bonded to four As)", "note": "In charge 0 the atoms ended in different forms in HSE06 and r²SCAN, so part of their difference is one of structure. In HSE06's charge 0 one of the stack's own H atoms has left its bond (Ga102–H114), which makes another defect. Its energy and levels include that reaction.", "HSE06": 2.15, "HISS": 2.32, "r²SCAN": 2.1}, {"member": "0.6 Å into the In₀.₅Ga₀.₅As from interface 1, the upper cation-terminated (001) face of In₀.₅Ga₀.₅As under Al₂O₃ (at Ga104, which was bonded to two As and two O)", "note": "A cell of twice the area moves HSE06's energy of charge +1 by +0.19 eV and 0 by +0.18 eV, so the values aren't converged to better than that. In a cell of twice the area, charge 0 relaxed to other bonds, which is part of its change there.", "HSE06": 1.88, "HISS": 2.03, "r²SCAN": 1.84}], "agreement": {"margin": 0.05, "all methods": {"on_each_member's_sign": {"agree": 4, "disagree": 0}, "on_each_pair's_order": {"agree": 5, "disagree": 0, "too_close_to_tell": 1}}, "HISS against HSE06": {"on_each_member's_sign": {"agree": 4, "disagree": 0}, "on_each_pair's_order": {"agree": 5, "disagree": 0, "too_close_to_tell": 1}, "mean_difference": 0.19, "mean_absolute_difference_as_percent_of_the_mean_size": 9.0, "mean_absolute_difference_in_changes_between_members_as_percent_of_their_mean_size": 21.3}, "r²SCAN against HSE06": {"on_each_member's_sign": {"agree": 4, "disagree": 0}, "on_each_pair's_order": {"agree": 5, "disagree": 0, "too_close_to_tell": 1}, "mean_difference": -0.075, "mean_absolute_difference_as_percent_of_the_mean_size": 3.5, "mean_absolute_difference_in_changes_between_members_as_percent_of_their_mean_size": 21.3}}}]}